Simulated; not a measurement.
{"formula": "Nb2V3B6", "space_group": "Cmmm", "property": "relaxed structure and formation energy", "method": {"name": "r²SCAN", "program": "dft", "known_error": "On alloys and other crystals with few anions or none in our tests, it missed measured formation enthalpies by 0.05 eV per atom and volumes by 1.5% on average. Its competing phases and elements may have used any of our builds. Put on one zero, their energies agreed within 0.13 meV per atom in nine of ten, but about one magnetic run in fifty ended in another state."}, "notes": ["A learned potential took the relaxation's first steps, and DFT finished it. No distortion of lower symmetry was looked for, except any that an order of spins or orbitals brings, so the crystal may be unstable against one.", "The hull is built from a list of measured and predicted phases of these elements, in the same method. Most of those were relaxed by a learned potential and then loosely by DFT, which in a few left the potential's cell as it was.", "In our tests the cohesive energies of 22 transition metals missed by 0.4 eV per atom on average, and a compound carries its elements' errors in proportion.", "The states at the Fermi level are averaged over about 0.1 eV.", "A label such as V1 counts that element's sites, in the structure's order.", "The formation energy is relative to bcc Nb, bcc V and α-rhombohedral B.", "Our list of phases has no other structure of this formula, so none was compared."], "structure": {"cell": {"a": 3.042, "b": 21.964, "c": 3.157}, "sites": [["Nb", "4i", 0, 0.3827, 0], ["V", "2a", 0, 0, 0], ["V", "4j", 0, 0.1972, 0.5], ["B", "4i", 0, 0.2727, 0], ["B", "4j", 0, 0.0809, 0.5], ["B", "4j", 0, 0.461, 0.5]], "relaxed_in": "r²SCAN", "before_relaxation": {"source": "a calculated one from the Open Quantum Materials Database", "space_group": "Cmmm", "cell": {"a": 3.049, "b": 22.023, "c": 3.165}, "sites": [["Nb", "4i", 0, 0.3825, 0], ["V", "2a", 0, 0, 0], ["V", "4j", 0, 0.1973, 0.5], ["B", "4i", 0, 0.2724, 0], ["B", "4j", 0, 0.0806, 0.5], ["B", "4j", 0, 0.461, 0.5]]}}, "values": {"formation_energy_eV_per_atom": -0.809, "energy_above_hull_meV_per_atom": 67, "cohesive_energy_eV_per_atom": 6.63, "band_gap_eV": 0.0, "states_at_fermi_level_per_eV_per_atom": 0.33, "unenhanced_sommerfeld_coefficient_mJ_per_K2_per_mol_of_atoms": 0.79, "density_g_per_cm3": 6.35, "volume_Å3_per_atom": 9.59, "magnetic_order": "none", "dimensions_of_bonding": 3, "is_polar": false, "nearest_neighbours_Å": {"B–B": 1.71, "V–B": 2.29, "Nb–B": 2.33}, "neighbours": {"Nb": "7 B (6 at 2.33 and 1 at 2.42 Å), 6 V (4 at 2.81 and 2 at 2.99 Å) and 4 Nb (2 at 3.04 and 2 at 3.16 Å)", "V1": "12 B (8 at 2.35 and 4 at 2.38 Å), 4 Nb at 2.99 Å and 4 V (2 at 3.04 and 2 at 3.16 Å)", "V2": "7 B (6 at 2.29 and 1 at 2.56 Å), 6 V (2 at 2.77, 2 at 3.04 and 2 at 3.16 Å) and 4 Nb at 2.81 Å", "B1": "2 B at 1.82 Å (114° apart), 6 V at 2.29 Å and 1 Nb at 2.42 Å", "B2": "2 B at 1.78 Å (118° apart), 4 Nb at 2.33 Å and 3 V (2 at 2.38 and 1 at 2.56 Å)", "B3": "3 B (1 at 1.71 and 2 at 1.78 Å), 2 Nb at 2.33 Å and 4 V at 2.35 Å"}, "lowest_mixture_of_other_formulas": [{"formula": "Nb3B4", "space_group": "Immm", "share_of_atoms": 0.424, "formation_energy_eV_per_atom": -0.837, "structure_is_from": "the Materials Project"}, {"formula": "VB", "space_group": "Cmcm", "share_of_atoms": 0.364, "formation_energy_eV_per_atom": -0.917, "structure_is_from": "the Materials Project"}, {"formula": "V3B4", "space_group": "P-4m2", "share_of_atoms": 0.212, "formation_energy_eV_per_atom": -0.882, "structure_is_from": "our own calculations"}], "energy_above_that_mixture_meV_per_atom": 67}, "notes_on_the_results": {"notes": ["No lower state came from starting with parallel or opposed spins."]}, "run_times": {"relaxation_and_ground_state": ["The learned potential PET-OMat, first guess at the structure, which DFT may not use (11 atoms): 9 s on 4 vCPUs (Intel Xeon).", "r²SCAN single point, 4 runs (11 atoms): from 12 s (495 k-points, light settings) to 23 s (120 k-points, spin-polarised) on 4 vCPUs (Intel Xeon), summing to 74 s.", "r²SCAN single point, 8 runs (spin-polarised, light settings): from 7 s (11 atoms, 495 k-points) to 24 s (22 atoms, 240 k-points) on 16 vCPUs (Intel Xeon), summing to 1.9 min.", "r²SCAN relaxation, 2 runs (11 atoms): 11 s (480 k-points, 6 steps) and 16 s (960 k-points, 3 steps) on 16 vCPUs (Intel Xeon).", "r²SCAN single point with band energies (11 atoms, 585 k-points, bands at 463 k-points): 13 s on 16 vCPUs (Intel Xeon).", "Together these used 46 vCPU-minutes."]}}